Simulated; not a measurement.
{"formula": "Na2Cu5Si4O14", "space_group": "P-1", "property": "effective masses", "method": {"name": "r²SCAN without spin–orbit coupling or phonons, as the bare bands' conductivity masses, averaged over each edge's carriers at 300 K", "program": "The DFT code and BoltzTraP2 26.3.1"}, "notes": ["A carrier's mass is the harmonic mean over directions.", "The distance to the next band is the least at one k-point, among the states within 0.1 eV of the edge.", "The moments are held in their order, which a real crystal may have lost at 300 K. Another order, even of nearly the same energy, can halve or double a heavy mass.", "Values are capped at 50 mₑ. A heavier mass is only rough, and the interpolation's noise can make it far too light.", "The remaining notes are on the crystal's structure and ground state.", "r²SCAN can choose the wrong magnetic order, or give one to a crystal that really has none."], "caution": "Some of these results are doubtful; see the notes after them.", "structure": {"cell": {"a": 5.785, "b": 7.798, "c": 8.003, "alpha": 63.71, "beta": 87.16, "gamma": 69.03}, "sites": [["Na", "2i", 0.2712, 0.8661, 0.4414], ["Cu", "1a", 0, 0, 0], ["Cu", "2i", 0.0832, 0.6071, 0.8197], ["Cu", "2i", 0.3114, 0.5673, 0.2728], ["Si", "2i", 0.1911, 0.2119, 0.5903], ["Si", "2i", 0.485, 0.7596, 0.8627], ["O", "2i", 0.0122, 0.7969, 0.2567], ["O", "2i", 0.0762, 0.1938, 0.4218], ["O", "2i", 0.2207, 0.362, 0.0543], ["O", "2i", 0.3012, 0.3907, 0.5274], ["O", "2i", 0.3051, 0.7788, 0.0218], ["O", "2i", 0.4068, 0.6387, 0.7647], ["O", "2i", 0.437, 0.9942, 0.7038]], "relaxed_in": "r²SCAN", "starting_structure": "a calculated one from the Materials Project"}, "values": {"electron_mass_mₑ": 14, "electron_masses_by_direction_mₑ": {"at 35° from the normal to the ab plane": 5.1, "at 25° from a": 43, "at 26° from b": "over 50"}, "electron_density_of_states_mass_mₑ": 10, "effective_density_of_conduction_states_at_300_K_per_cm3": 8e+20, "distance_to_the_next_conduction_band_of_its_spin_eV": 0.01, "hole_mass_mₑ": 25, "hole_masses_by_direction_mₑ": {"at 42° from the normal to the ab plane": 13, "at 24° from the normal to the bc plane": 39, "at 30° from b": "over 50"}, "hole_density_of_states_mass_mₑ": 14, "effective_density_of_valence_states_at_300_K_per_cm3": 1.2e+21, "distance_to_the_next_valence_band_of_its_spin_eV": 0.01}, "ground_state": {"method": "r²SCAN", "program": "dft", "energy_above_hull_meV_per_atom": 29, "magnetic_order": "antiferromagnetic"}, "notes_on_the_results": {"notes": ["Electrons: 5.11 mₑ at 35° from the normal to the ab plane, 43.3 at 25° from a and 330 at 26° from b, with a harmonic mean of 13.5. Their density-of-states mass, with all bands and valleys, is 10.1 mₑ. At the edge's own wavevector, the next band of its spin lies 0.06 eV higher. Among the states within 0.1 eV of the edge, that vertical distance falls to about 0.01 eV.", "Holes: 13.0 mₑ at 42° from the normal to the ab plane, 39.1 at 24° from the normal to the bc plane and 62 at 30° from b, with a harmonic mean of 25.3. Their density-of-states mass, with all bands and valleys, is 13.5 mₑ. At the edge's own wavevector, the next band of its spin lies 0.10 eV lower. Among the states within 0.1 eV of the edge, that vertical distance falls to about 0.01 eV.", "The gap of these bands, 1.64 eV, is well under HSE06's, 4.04, but HSE06 can overstate the gaps of such compounds, so either may be the nearer.", "The magnetic cell is twice as large as the crystal's primitive cell. That folds the bands, so the next band can be the same one, brought from another wavevector.", "The remaining notes are on the crystal's structure and ground state.", "Without a U, the gap in r²SCAN of a compound with moments on an open d shell can be several times too narrow."], "on_the_method": {"known_error": "We have no test on magnets or on bands as narrow as its electrons' and holes', whose masses depend strongly on the functional, and whose real carriers often hop as small polarons."}}, "run_times": {"this_property": ["r²SCAN single point with band energies, 6 runs (50 atoms, 96 k-points, spin-polarised): from 6.3 min (bands at 51 k-points) to 18 min (bands at 160 k-points) on 16 vCPUs, summing to 75 min.", "BoltzTraP2, band interpolation and Boltzmann transport (50 atoms, 22 bands, 234 irreducible k-points): 7 s on 4 vCPUs (Intel Xeon).", "Together these used 20 vCPU-hours."]}}